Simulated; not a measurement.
{"formula": "ZnCr2VO6", "space_group": "P1", "property": "electronic permittivity and Born charges", "method": {"name": "HSE06 perturbation theory, with the ions held, on the structure from r²SCAN+U (U = 1 eV on Cr and 1 eV on V), in its magnetic order", "program": "dft", "known_error": "In our tests of HSE06 on 15 magnetic insulators, beside four in which it gave no value or didn't finish, the electronic permittivity was typically 6% from the measured one, and no crystal's mean error was much over 10%, except in two compounds of Eu, whose values were 20 and 51% too high."}, "notes": ["The indices and the reflectance, at normal incidence, hold well below the gap and above the vibrations, and the polarisability is by Clausius and Mossotti's relation. A single permittivity is a mean over directions, and the single index and the reflectance follow from the mean electronic permittivity. The principal indices are listed lowest first, and the birefringence is their spread.", "Tensors have x along a and y in the plane of a and b, and a Born tensor is that of the atom at its site's listed position, with a row for each direction of the field. An element's sites are numbered in the structure's order.", "The structure's stability wasn't tested in HSE06.", "The remaining notes are on the crystal's structure and ground state.", "In our tests on oxides, the gap in r²SCAN with a U missed measured ones by 0.5 eV on average, and was about as often too wide as too narrow.", "r²SCAN+U can choose the wrong magnetic order, or give one to a crystal that really has none."], "caution": "Some of these results are doubtful; see the notes after them.", "structure": {"cell": {"a": 4.979, "b": 5.024, "c": 5.366, "alpha": 90.88, "beta": 117.24, "gamma": 119.24}, "sites": [["Zn", "1a", 0, 0, 0], ["Cr", "1a", 0.4422, 0.2138, 0.6467], ["Cr", "1a", 0.4506, 0.7221, 0.158], ["V", "1a", 0.0416, 0.5201, 0.5526], ["O", "1a", 0.2692, 0.9262, 0.8613], ["O", "1a", 0.274, 0.8085, 0.3874], ["O", "1a", 0.5286, 0.5985, 0.8545], ["O", "1a", 0.5962, 0.4493, 0.3812], ["O", "1a", 0.9495, 0.1252, 0.3627], ["O", "1a", 0.9512, 0.3383, 0.8604]], "relaxed_in": "r²SCAN+U (U = 1 eV on Cr and 1 eV on V)", "starting_structure": "a calculated one from the Alexandria database"}, "values": {"electronic_permittivity": 5.35, "refractive_index": 2.31, "principal_refractive_indices": [2.269, 2.29, 2.379], "birefringence": 0.11, "reflectance_below_the_gap": 0.157, "electronic_polarisability_Å3_per_formula_unit": 14.0, "electronic_permittivity_tensor": [[5.6, 0.14, 0.06], [0.14, 5.27, -0.02], [0.06, -0.02, 5.17]], "born_charges_e": [{"site": "Zn", "mean": 2.5, "tensor": [[2.58, 0.32, -0.03], [-0.25, 2.49, -0.02], [-0.05, 0, 2.45]]}, {"site": "Cr1", "mean": 3.19, "tensor": [[3.47, -0.01, -0.06], [0.08, 3.55, 0.05], [0.12, 0.16, 2.55]]}, {"site": "Cr2", "mean": 3.41, "tensor": [[3.14, -0.03, 0.08], [0.09, 2.94, 0.02], [-0.04, 0.02, 4.15]]}, {"site": "V", "mean": 4.84, "tensor": [[5.65, 0.09, 0.34], [0.2, 4.66, -0.02], [0.34, -0.14, 4.21]]}, {"site": "O1", "mean": -2.21, "tensor": [[-1.67, 0.16, 0.37], [0.27, -2.6, 0.28], [0.46, 0.32, -2.35]]}, {"site": "O2", "mean": -2.32, "tensor": [[-2.22, -0.35, 0.96], [-0.26, -2.63, 0.36], [1.04, 0.48, -2.11]]}, {"site": "O3", "mean": -2.34, "tensor": [[-2.78, 0.4, 0.17], [0.41, -1.84, -0.49], [0.08, -0.59, -2.4]]}, {"site": "O4", "mean": -2.48, "tensor": [[-3.36, -0.24, -0.99], [-0.26, -1.98, 0.53], [-1.1, 0.57, -2.08]]}, {"site": "O5", "mean": -2.37, "tensor": [[-2.55, 0.26, -0.3], [0.34, -2.39, -0.83], [-0.27, -0.98, -2.16]]}, {"site": "O6", "mean": -2.23, "tensor": [[-2.26, -0.61, -0.55], [-0.61, -2.18, 0.11], [-0.57, 0.16, -2.25]]}]}, "ground_state": {"method": "r²SCAN+U", "program": "dft", "energy_above_hull_meV_per_atom": 76, "magnetic_order": "ferromagnetic", "kind_of_order_is_decided_in_this_method": false}, "notes_on_the_results": {"notes": ["Where the gap without exact exchange is narrow or closed, as it is here, HSE06's electronic permittivity can be far off.", "The remaining notes are on the crystal's structure and ground state.", "The magnetic order is undecided, since the lowest states are too close to rank with confidence.", "The gap depends on the order: in r²SCAN+U and on the same k-points, another state, with opposed spins and no net moment, has a gap that is 0.30 eV wider."]}, "run_times": {"this_property": ["HSE06 single point (10 atoms, 100 k-points, spin-polarised): 4.8 min on 16 vCPUs (Intel Xeon).", "HSE06 DFPT permittivity and Born charges with their ground state (10 atoms, 100 k-points, further k-points of its own for the field's response, spin-polarised): 9.4 min on 16 vCPUs (Intel Xeon).", "Together these used 3.8 vCPU-hours."]}}